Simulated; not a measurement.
{"formula": "CaMnO3", "space_group": "Pnma", "property": "orbital make-up of the electronic states", "method": {"name": "r²SCAN+U (U = 1.7 eV on Mn), with Löwdin's projections of the states", "program": "our DFT code", "known_error": "In our tests on eleven compounds of Cr to Ni, VASP's U, which acts on other orbitals than our DFT code's, gave the d states 1 to 9 points more of the valence edge, in one made the lowest empty state another band's, and moved the d states' centre up by up to 0.4 eV and the anion's p down by up to 0.6 in the five where those were compared, while another choice of orbitals often changes a share by 10 to 60% of itself."}, "notes": ["Our DFT code projects the states on free atoms' orbitals, made orthogonal by Löwdin's method, and our own script averages over energy, so counts and shares are approximate.", "A shell's centre is the mean energy of the middle 80% of its filled states, over all its element's atoms, and its marks are the means around their 10% and 90% points. Its count includes its share of the bonds, so a formally empty shell has one too.", "What a shell has below the lowest energy that is counted, as in the 2s bands of N, O and F, is left out, so its count can be short.", "Energies are from the valence-band top, and states are counted down to −12 eV. A shell may have gaps between its marks, so its centre is a mean and needn't be a level. Weight in a distant band can pull a mark far out, and the centre too.", "The U lowers the filled states of the shell that it acts on and raises the empty ones, so these figures depend on its size.", "The shares of the highest filled and the lowest empty state are means over any states that are degenerate with them. Those within 0.3 eV can differ, since a flatter band nearby can outweigh that state.", "The rest of the states lies in shells that aren't named, such as most elements' outer s, or in no orbital, as between the atoms. Most metals' empty p shells aren't projected on, so their neighbours' counts and shares take in part of that weight.", "The empty d shell of Ca is projected on for the shares, and not for the counts.", "The d shell of Ca is wide enough to take in part of the neighbours' states, so its weight in the filled states can be too high.", "The remaining notes are on the crystal's structure and ground state.", "In our tests on oxides, the gap in r²SCAN with a U missed measured ones by 0.5 eV on average, and was about as often too wide as too narrow.", "r²SCAN+U can choose the wrong magnetic order, or give one to a crystal that really has none."], "structure": {"cell": {"a": 5.282, "b": 7.432, "c": 5.248}, "sites": [["Ca", "4c", 0.0385, 0.25, 0.4927], ["Mn", "4a", 0, 0, 0], ["O", "4c", 0.4876, 0.25, 0.5697], ["O", "8d", 0.2121, 0.5362, 0.7111]], "relaxed_in": "r²SCAN+U (U = 1.7 eV on Mn)", "starting_structure": "a calculated one from the Materials Project"}, "values": {"filled_shells": {"Mn 3d": {"electrons_per_atom": 4.8, "centre_eV": -3.81, "lower_mark_eV": -5.3, "upper_mark_eV": -0.8}, "O 2p": {"electrons_per_atom": 5.1, "centre_eV": -2.17, "lower_mark_eV": -4.9, "upper_mark_eV": -0.2}}, "shares_within_0.3_eV_of_the_valence_band_top_percent": {"O 2p": 87, "Mn 3d": 9, "Ca 3d": 2, "the rest": 2}, "shares_within_0.3_eV_of_the_conduction_band_bottom_percent": {"Mn 3d": 74, "O 2p": 17, "the rest": 8}, "shares_of_the_highest_filled_state_percent": {"O 2p": 82, "Mn 3d": 14, "Ca 3d": 3, "the rest": 1}, "shares_of_the_lowest_empty_state_percent": {"Mn 3d": 79, "O 2p": 12, "Ca 3d": 1, "the rest": 9}}, "ground_state": {"method": "r²SCAN+U", "program": "our DFT code", "energy_above_hull_meV_per_atom": 12, "magnetic_order": "antiferromagnetic"}, "run_times": {"this_property": ["Our DFT code, r²SCAN+U single point with density of states, 2 runs (20 atoms, 100 k-points, 968-point k-mesh for the density of states, spin-polarised): 88 s to 1.7 min each on 16 vCPUs.", "Of these, the runs added for the analysis of the shells used 23 vCPU-minutes.", "Of these, the runs added for the analysis of the band edges used 27 vCPU-minutes."]}}